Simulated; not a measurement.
{"material": "amorphous SiO₂/largely crystalline HfO₂ with an oxide layer of 75% W and 25% Sr", "family": "dipole layers between amorphous silica and largely crystalline hafnia", "design": {"dopant": "W", "codopant": "Sr", "share": 25}, "added_cations_1e14_per_cm2": {"Sr": 1.81, "W": 5.44}, "method": "Learned potentials made this structure. NEP89 quenched the two films, and PET-MAD relaxed them, and then, with every mass set to 25 u, melted the middle of the stack at 5000 K, held it at 3200 K for 4.5 ps, cooled it to 1400 K in 9 ps and then to 100 K, and relaxed it. r²SCAN at 500 eV (PAW, Γ point, dipole correction) then relaxed it for up to 12 steps, towards 0.12 eV/Å. Atoms tagged 0 stayed where the potentials put them, and those tagged 2 moved as one body. The undoped stacks' and crystalline oxides' values were calculated beforehand in the DFT code, with the same PAW files. A threshold shift is the vacuum step of a blank, which is the same stack with a layer of HfO₂, less this stack's.", "check_against_measurements": "This method missed its check: for six elements, differences between mean shifts were 0.32 V off, where 0.25 was allowed and predicting no change gives 0.44. That supports a large change's direction, and not its size. The other quantities are unchecked. Measured with Sr alone, in other stacks: the most negative of five caps of unknown dose (Kirsch et al., Applied Physics Letters, 2008), whose shifts were 0.25 to 0.6 V in size (Sivasubramani et al., VLSI Symposium 2007). No measured shift was compared for W.", "limits": "There is no silicon channel, gate metal or fixed charge, and the layer was put at the interface by hand. The potentials have no explicit long-range electrostatics. PET-MAD's energies favour large dipoles more than r²SCAN's do, so it probably exaggerates differences between layers. The slab's free faces can set its gap. The melt's height is fixed by an assumed volume for each oxide, which the added thickness mostly repeats.", "note": "This is one small glass. Its step scatters from glass to glass by 0.6 to 1.2 V, depending on the layer, so only the mean of many is a prediction. A state's shares are as the DFT code divides it among the atoms, and another division would give other shares.", "zero_of_the_shifts": "The blank only adds HfO₂ to HfO₂, which should shift nothing, yet its vacuum step lies 0.26 ± 0.05 V from that of the stack with no layer, for an unknown cause. So the zero of these shifts is unsure by about that much, and those from the blank were mostly more negative than the measured ones.", "threshold_shift_of_all_cells_V": {"mean": -0.501, "standard_error": 0.077, "cells": 128, "mean_from_the_stack_with_no_layer": -0.236}, "r2SCAN": {"vacuum_step_hafnia_less_silica_eV": -1.062, "slab_gap_eV": 3.291, "highest_filled_state_shares": {"O": 0.94, "Si": 0.0, "Hf": 0.06, "Sr": 0.0, "W": 0.0}, "lowest_empty_state_shares": {"O": 0.39, "Si": 0.02, "Hf": 0.02, "Sr": 0.0, "W": 0.57}, "threshold_shift_V": 0.007, "largest_force_left_eV_per_angstrom": 0.11, "dopants": {"Sr": {"effective_coordination_number": 5.26, "oxygen_bond_angstrom": 2.532, "share_of_its_oxygens_on_Si": 0.0, "share_of_its_oxygens_on_Hf": 0.55}, "W": {"effective_coordination_number": 4.14, "oxygen_bond_angstrom": 1.805, "share_of_its_oxygens_on_Si": 0.08, "share_of_its_oxygens_on_Hf": 0.58}}, "Si_O_Si_bridges": 47, "oxygens_on_one_Si": 2, "O_O_bonds": 0}, "structure_from_the_learned_potentials": {"cell_angstrom": [10.5, 10.5, 31.0], "elements": "O Si O O O Si Si Si Si O O Si O O Si O O Si O O O Si O O O O O Si Si Si O O O O O Si O Si O Si O O O Si Si O O O Si Si O O Si O Si O O O O O O Si O O Si O O O O O O Si Hf O O Hf O Hf O Hf O O Hf O Hf O O O O O Hf Hf Hf O O Hf O O O Hf O Hf O Hf O O O O Hf Hf Hf Hf O Hf O O O Hf O O O O O Hf O Hf O O O O Hf O O O O Hf O O O O O Hf O O Sr O W W O W W O O O O O O O O O O O W O W O O Sr O O O O", "tags": "0001011010000111101011011110001101000101110000011001111010000110010101112222112111222211111122212211222211112211122221122121221111122111212222111111111111111111111111111111", "positions_angstrom": [[9.705, 2.914, 5.557], [5.353, 4.503, 6.968], [2.316, 9.972, 6.082], [6.374, 3.663, 10.925], [0.91, 6.389, 7.898], [9.322, 6.211, 12.129], [4.523, 0.953, 12.017], [0.956, 6.766, 6.298], [1.526, 7.245, 11.892], [6.154, 0.969, 8.163], [7.594, 1.298, 5.995], [10.492, 2.656, 8.707], [0.578, 3.699, 7.612], [7.477, 8.389, 10.856], [5.464, 3.702, 12.278], [1.521, 7.298, 10.271], [1.921, 10.107, 10.576], [9.18, 1.547, 6.334], [5.882, 9.918, 9.839], [6.654, 5.392, 6.588], [1.472, 3.377, 11.821], [1.895, 10.05, 12.204], [1.204, 1.643, 9.085], [0.312, 10.317, 12.7], [5.83, 6.273, 15.508], [5.185, 2.206, 12.814], [9.74, 4.669, 12.354], [7.882, 5.614, 7.594], [3.874, 9.891, 6.618], [2.011, 6.292, 9.083], [0.01, 7.25, 12.477], [6.292, 6.22, 10.191], [5.508, 2.968, 6.451], [2.223, 5.871, 12.339], [10.183, 0.298, 5.984], [0.75, 9.684, 6.547], [4.953, 0.424, 5.916], [7.635, 7.106, 9.904], [9.308, 1.839, 7.932], [2.515, 4.559, 11.435], [9.927, 0.157, 10.24], [4.037, 4.236, 11.77], [0.666, 5.363, 5.475], [6.073, 1.426, 6.598], [3.725, 6.947, 6.781], [9.153, 5.271, 6.749], [5.13, 4.514, 8.589], [2.283, 4.884, 9.848], [10.352, 3.379, 11.613], [10.303, 4.247, 6.291], [4.221, 5.457, 6.323], [10.0, 3.414, 10.034], [0.87, 0.11, 9.481], [8.024, 0.069, 11.924], [6.318, 4.677, 9.677], [3.804, 10.355, 8.182], [9.684, 2.047, 12.216], [2.442, 7.147, 5.845], [4.506, 8.368, 6.544], [0.769, 9.697, 8.18], [0.193, 8.203, 6.081], [6.743, 9.789, 11.202], [5.542, 10.213, 12.22], [7.91, 7.113, 8.244], [4.909, 0.551, 9.132], [2.262, 8.513, 12.547], [7.689, 4.542, 8.815], [4.36, 1.388, 10.41], [3.37, 6.848, 8.377], [3.055, 0.609, 12.615], [8.922, 6.375, 10.577], [9.575, 0.494, 11.78], [0.877, 6.442, 25.086], [0.869, 2.44, 23.518], [0.877, 4.965, 23.702], [4.375, 1.188, 25.099], [9.652, 8.536, 21.759], [9.681, 9.783, 20.001], [2.626, 5.292, 25.518], [0.868, 1.921, 21.452], [6.161, 3.644, 21.901], [7.737, 3.306, 19.803], [6.124, 3.851, 23.992], [6.127, 0.04, 25.525], [0.873, 1.185, 25.098], [7.873, 10.219, 23.704], [2.666, 1.114, 21.599], [2.921, 6.48, 21.275], [2.568, 3.712, 21.896], [2.166, 2.486, 17.155], [6.264, 4.742, 20.173], [4.29, 2.223, 21.356], [7.875, 6.441, 25.089], [4.372, 7.689, 23.511], [0.875, 10.22, 23.697], [7.784, 2.0, 21.371], [2.624, 2.482, 25.473], [7.87, 2.442, 23.513], [9.51, 0.75, 21.52], [1.094, 7.495, 21.473], [6.127, 7.731, 25.466], [7.874, 1.19, 25.097], [4.376, 10.216, 23.71], [2.625, 3.85, 23.997], [2.546, 8.855, 21.96], [3.955, 8.936, 19.668], [9.474, 8.973, 17.643], [9.727, 3.404, 21.597], [6.125, 9.103, 23.994], [9.624, 9.106, 23.983], [4.938, 6.503, 17.361], [2.507, 4.856, 20.151], [8.337, 0.74, 19.228], [4.376, 6.436, 25.094], [2.619, 7.734, 25.464], [9.617, 2.486, 25.475], [7.871, 7.691, 23.504], [2.526, 8.443, 18.471], [6.192, 4.619, 13.402], [9.626, 5.296, 25.516], [4.374, 4.965, 23.703], [8.182, 8.388, 19.671], [9.625, 7.737, 25.454], [4.352, 8.022, 21.345], [4.372, 2.438, 23.513], [2.624, 9.102, 23.989], [2.059, 10.284, 17.668], [1.19, 4.964, 18.366], [3.993, 8.395, 16.921], [6.013, 1.184, 21.232], [9.601, 4.564, 19.837], [9.626, 0.042, 25.514], [6.125, 5.29, 25.517], [0.864, 8.479, 19.706], [5.902, 5.022, 18.191], [7.632, 7.547, 21.367], [2.62, 0.04, 25.517], [6.154, 8.863, 21.908], [7.874, 4.969, 23.701], [0.877, 7.691, 23.5], [6.122, 2.482, 25.468], [9.623, 3.853, 23.998], [3.796, 1.513, 19.142], [5.787, 6.603, 20.81], [0.188, 9.576, 15.589], [0.758, 5.024, 15.547], [8.596, 1.894, 17.807], [1.756, 5.63, 16.788], [8.122, 6.56, 13.168], [7.244, 5.697, 14.585], [8.361, 7.55, 17.627], [4.34, 3.886, 19.996], [6.566, 7.713, 17.768], [2.399, 9.856, 14.855], [8.343, 7.117, 15.852], [9.695, 3.266, 18.198], [3.503, 5.204, 16.352], [8.071, 4.459, 15.387], [3.295, 6.449, 18.633], [9.068, 6.084, 18.338], [8.149, 5.68, 20.756], [1.428, 7.426, 16.81], [4.021, 9.712, 15.58], [1.503, 2.944, 19.76], [2.123, 1.449, 18.551], [7.068, 2.36, 17.117], [4.628, 0.789, 16.082], [4.752, 2.952, 17.111], [0.653, 0.706, 19.6], [9.459, 0.994, 16.57], [5.125, 9.029, 14.468], [0.565, 5.674, 20.723]]}, "structure_after_r2SCAN": {"cell_angstrom": [10.5, 10.5, 31.0], "elements": "O Si O O O Si Si Si Si O O Si O O Si O O Si O O O Si O O O O O Si Si Si O O O O O Si O Si O Si O O O Si Si O O O Si Si O O Si O Si O O O O O O Si O O Si O O O O O O Si Hf O O Hf O Hf O Hf O O Hf O Hf O O O O O Hf Hf Hf O O Hf O O O Hf O Hf O Hf O O O O Hf Hf Hf Hf O Hf O O O Hf O O O O O Hf O Hf O O O O Hf O O O O Hf O O O O O Hf O O Sr O W W O W W O O O O O O O O O O O W O W O O Sr O O O O", "tags": "0001011010000111101011011110001101000101110000011001111010000110010101112222112111222211111122212211222211112211122221122121221111122111212222111111111111111111111111111111", "positions_angstrom": [[9.705, 2.914, 5.557], [5.353, 4.503, 6.968], [2.316, 9.972, 6.082], [6.324, 3.544, 10.857], [0.91, 6.389, 7.898], [9.224, 6.113, 12.218], [4.452, 0.819, 12.043], [0.956, 6.766, 6.298], [1.434, 7.153, 11.891], [6.154, 0.969, 8.163], [7.594, 1.298, 5.995], [10.492, 2.656, 8.707], [0.578, 3.699, 7.612], [7.432, 8.343, 10.861], [5.385, 3.571, 12.193], [1.44, 7.244, 10.271], [1.882, 10.098, 10.585], [9.18, 1.547, 6.334], [5.881, 9.917, 9.83], [6.654, 5.392, 6.588], [1.432, 3.293, 11.769], [1.812, 9.959, 12.211], [1.204, 1.643, 9.085], [0.225, 10.226, 12.634], [5.444, 5.804, 15.512], [5.118, 2.097, 12.795], [9.708, 4.586, 12.378], [7.882, 5.614, 7.594], [3.874, 9.891, 6.618], [2.011, 6.292, 9.083], [-0.065, 7.153, 12.534], [6.28, 6.166, 10.209], [5.508, 2.968, 6.451], [2.145, 5.774, 12.306], [10.183, 0.298, 5.984], [0.75, 9.684, 6.547], [4.953, 0.424, 5.916], [7.619, 7.06, 9.92], [9.308, 1.839, 7.932], [2.46, 4.484, 11.382], [9.881, 0.158, 10.194], [3.974, 4.121, 11.676], [0.666, 5.363, 5.475], [6.073, 1.426, 6.598], [3.725, 6.947, 6.781], [9.153, 5.271, 6.749], [5.13, 4.514, 8.589], [2.257, 4.858, 9.804], [10.31, 3.321, 11.606], [10.303, 4.247, 6.291], [4.221, 5.457, 6.323], [9.965, 3.4, 10.024], [0.848, 0.112, 9.484], [7.963, 0.043, 11.891], [6.315, 4.633, 9.676], [3.804, 10.355, 8.182], [9.637, 1.99, 12.191], [2.442, 7.147, 5.845], [4.506, 8.368, 6.544], [0.769, 9.697, 8.18], [0.193, 8.203, 6.081], [6.697, 9.735, 11.204], [5.483, 10.079, 12.244], [7.91, 7.113, 8.244], [4.909, 0.551, 9.132], [2.204, 8.42, 12.482], [7.689, 4.542, 8.815], [4.298, 1.294, 10.442], [3.37, 6.848, 8.377], [3.002, 0.468, 12.692], [8.862, 6.313, 10.652], [9.52, 0.446, 11.744], [0.196, 5.796, 25.083], [0.188, 1.794, 23.515], [0.196, 4.319, 23.699], [3.694, 0.542, 25.095], [8.988, 7.916, 21.75], [9.052, 9.209, 20.005], [1.946, 4.645, 25.515], [0.21, 1.332, 21.449], [5.475, 3.036, 21.887], [7.058, 2.721, 19.784], [5.444, 3.205, 23.989], [5.446, -0.606, 25.522], [0.192, 0.539, 25.095], [7.192, 9.572, 23.701], [1.993, 0.51, 21.591], [2.264, 5.886, 21.205], [1.886, 3.098, 21.876], [1.54, 1.898, 17.133], [5.585, 4.154, 20.166], [3.622, 1.619, 21.349], [7.194, 5.795, 25.086], [3.691, 7.043, 23.508], [0.194, 9.574, 23.694], [7.115, 1.393, 21.349], [1.943, 1.836, 25.47], [7.189, 1.795, 23.51], [8.854, 0.154, 21.534], [0.43, 6.882, 21.464], [5.447, 7.085, 25.463], [7.193, 0.544, 25.094], [3.695, 9.57, 23.706], [1.944, 3.204, 23.994], [1.876, 8.229, 21.956], [3.328, 8.344, 19.652], [8.914, 8.512, 17.808], [9.043, 2.807, 21.591], [5.444, 8.457, 23.991], [8.943, 8.46, 23.98], [4.364, 5.949, 17.277], [1.854, 4.26, 20.107], [7.669, 0.187, 19.255], [3.695, 5.79, 25.09], [1.938, 7.088, 25.46], [8.936, 1.84, 25.471], [7.19, 7.045, 23.5], [1.902, 7.866, 18.455], [6.078, 4.532, 13.27], [8.945, 4.65, 25.513], [3.693, 4.319, 23.7], [7.512, 7.82, 19.685], [8.944, 7.09, 25.45], [3.685, 7.428, 21.335], [3.691, 1.791, 23.51], [1.943, 8.456, 23.986], [1.42, 9.705, 17.66], [0.619, 4.378, 18.31], [3.387, 7.837, 16.862], [5.342, 0.584, 21.227], [8.917, 3.985, 19.854], [8.945, -0.604, 25.511], [5.444, 4.644, 25.514], [0.257, 7.892, 19.718], [5.248, 4.47, 18.187], [6.958, 6.951, 21.382], [1.94, -0.607, 25.514], [5.485, 8.253, 21.909], [7.194, 4.322, 23.698], [0.196, 7.044, 23.497], [5.441, 1.836, 25.464], [8.942, 3.207, 23.994], [3.14, 0.923, 19.133], [5.126, 6.009, 20.812], [-0.334, 9.069, 15.704], [0.213, 4.487, 15.514], [7.941, 1.349, 17.83], [1.2, 5.096, 16.76], [8.037, 6.377, 13.288], [6.989, 5.479, 14.642], [7.771, 7.096, 17.747], [3.672, 3.291, 19.972], [5.969, 7.178, 17.76], [1.861, 9.462, 14.844], [7.873, 6.821, 15.91], [9.047, 2.72, 18.215], [2.95, 4.68, 16.268], [7.725, 4.154, 15.38], [2.673, 5.884, 18.541], [8.431, 5.569, 18.357], [7.474, 5.092, 20.759], [0.807, 6.89, 16.785], [3.476, 9.188, 15.555], [0.847, 2.355, 19.736], [1.471, 0.882, 18.542], [6.446, 1.843, 17.091], [4.122, 0.216, 16.146], [4.119, 2.404, 17.087], [-0.01, 0.13, 19.585], [8.823, 0.451, 16.61], [4.545, 8.567, 14.371], [-0.088, 5.057, 20.704]]}, "run_times": ["melt and quench of 2 cells with the learned potential PET-MAD, 64 runs (172 atoms): 2,326 to 5,954 s each on 4 vCPUs (AMD EPYC, Intel Xeon).", "r²SCAN relaxation, 128 runs (172 atoms): 147 to 1,812 s each on 16 vCPUs (AMD EPYC, Intel Xeon).", "HSE06 single point, 4 runs (172 atoms): 486 to 867 s each on 16 vCPUs (AMD EPYC, Intel Xeon)."]}